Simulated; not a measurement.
{"formula": "La2GeS5", "space_group": "P2_1/c", "property": "elastic stiffness", "method": {"name": "r²SCAN, from the stresses under strains of about 1% with the atoms relaxed, at 0 K", "program": "dft", "known_error": "In our tests of r²SCAN on semiconductors and insulators without moments, the bulk modulus was typically 6% from the measured one (167 crystals), and the shear modulus 4%, mostly too high (57)."}, "notes": ["The constants are the independent ones, in Voigt's notation, with x along a and y in the plane of a and b.", "The first three moduli are a polycrystal's, as Hill's means of Reuss's and Voigt's bounds, and they give the sound speeds and the Debye temperature. The hydrostatic bulk modulus is a single crystal's, in the limit of zero pressure. The minimum conductivity is Cahill's estimate of what vibrations alone would carry in the same solid fully disordered, at high temperature, and isn't the crystal's.", "An elastically stable crystal can still have unstable vibrations.", "The remaining notes are on the crystal's structure and ground state.", "The gap in r²SCAN is typically 20 to 30% too narrow, by our tests."], "caution": "The crystal's structure or ground state is in some doubt; see the notes after the results.", "structure": {"cell": {"a": 7.697, "b": 12.791, "c": 7.961, "beta": 101.33}, "sites": [["La", "4e", 0.1594, 0.1667, 0.1333], ["La", "4e", 0.2394, 0.5933, 0.0423], ["Ge", "4e", 0.338, 0.6166, 0.5921], ["S", "4e", 0.1297, 0.7054, 0.6966], ["S", "4e", 0.1365, 0.1206, 0.4979], ["S", "4e", 0.1713, 0.5272, 0.3823], ["S", "4e", 0.4198, 0.0068, 0.2827], ["S", "4e", 0.4641, 0.2319, 0.9511]], "relaxed_in": "r²SCAN", "starting_structure": "a measured one from the Crystallography Open Database"}, "values": {"bulk_modulus_GPa": 59.5, "shear_modulus_GPa": 28.6, "young_modulus_GPa": 74.0, "poisson_ratio": 0.29, "elastically_stable": true, "elastic_constants_GPa": {"C11": 91.8, "C12": 49.8, "C13": 36.0, "C22": 109, "C23": 35.2, "C33": 95.3, "C44": 26.7, "C55": 26.5, "C66": 35.6, "C15": -6.5, "C25": 7.0, "C35": -1.6, "C46": 1.4}, "density_g_per_cm3": 4.41, "hydrostatic_bulk_modulus_GPa": 59.1, "bulk_modulus_bounds_GPa": [59.1, 59.8], "shear_modulus_bounds_GPa": [27.8, 29.4], "universal_anisotropy_index": 0.3, "bulk_over_shear_modulus": 2.08, "young_moduli_along_x_y_z_GPa": [61.4, 75.0, 78.1], "linear_compressibilities_along_x_y_z_per_TPa": [6.06, 4.2, 6.67], "longitudinal_sound_speed_km_per_s": 4.7, "transverse_sound_speed_km_per_s": 2.55, "mean_sound_speed_km_per_s": 2.84, "debye_temperature_K": 293, "minimum_lattice_thermal_conductivity_W_per_m_K": 0.65}, "measured": ["Measured: density 4.55 g/cm³ (monoclinic, calculated from X-ray cell).", "Measured: density 4.45 g/cm³ (monoclinic)."], "ground_state": {"method": "r²SCAN", "program": "dft", "energy_above_hull_meV_per_atom": 0, "magnetic_order": "none"}, "notes_on_the_results": {"notes": ["The remaining notes are on the crystal's structure and ground state.", "Learned potentials relaxed some other structures of this formula and put them higher, and DFT didn't calculate them, so one may still be lower."]}, "run_times": {"this_property": ["r²SCAN relaxation in a fixed cell for the elastic constants, 9 runs (32 atoms, 36 k-points): from 27 s (3 steps) to 70 s (5 steps) on 16 vCPUs (AMD EPYC), summing to 7.8 min."]}}